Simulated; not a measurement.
{"formula": "RbBH4", "space_group": "F-43m", "property": "relaxed structure and ground state", "method": {"name": "rVV10", "program": "VASP 6.6.1", "in_general": "The crystal is relaxed with density functional theory in VASP, a plane-wave PAW code, using rVV10, a nonlocal van der Waals functional, with spin. DFT starts from a learned potential's guess (PET-MAD or PET-OMat) where that lies near the starting structure, and from the starting structure too where the guess goes far. A few collinear magnetic orders are tried wherever a moment survives, and the relaxation keeps the starting symmetry unless such an order lowers it. All this is at 0 K, for perfectly ordered crystals, without zero-point energy, spin–orbit coupling or a Hubbard U. VASP gives the energies, forces and stresses, and our own optimiser moves the atoms and the cell, with the stress corrected for the finite cutoff.", "caveats": ["At room temperature it is cubic, with its BH₄ ions oriented at random. This is an ordered cubic model, in which they all have the same orientation."]}, "values": {"volume_Å3_per_atom": 13.45, "density_g_per_cm3": 2.06, "formation_energy_eV_per_atom": -0.441, "band_gap_eV": 5.75, "least_direct_gap_eV": 5.85, "magnetic_order": "none"}, "structure": {"cell": {"a": 6.86}, "sites": [["Rb", "4a", 0, 0, 0], ["B", "4b", 0.5, 0.5, 0.5], ["H", "16e", 0.3965, 0.3965, 0.3965]], "relaxed_in": "rVV10", "starting_structure": "a calculated one from the Materials Project", "before_relaxation": {"space_group": "F-43m", "cell": {"a": 6.906}, "sites": [["Rb", "4a", 0, 0, 0], ["B", "4b", 0.5, 0.5, 0.5], ["H", "16e", 0.3976, 0.3976, 0.3976]]}}, "notes_on_the_results": {"notes": ["Relaxed RbBH₄: space group F-43m, 6 atoms in the primitive cell, 13.45 Å³ per atom, 2.06 g/cm³", "Neighbours: Rb has 12 H at 2.90 Å. B has 4 H at 1.23 Å. H has 1 B at 1.23 Å and 3 Rb at 2.90 Å.", "Formation energy: −0.441 eV per atom, from bcc Rb (space group Im-3m), α-rhombohedral B (space group R-3m) and H₂ molecules.", "Magnetism: no moments survive from a start with parallel spins.", "Band gap (rVV10): 5.75 eV, indirect, from Γ to X. The least direct gap is 5.85 eV, at X."]}, "run_times": {"this_calculation": ["The learned potential PET-MAD, first guess at the structure, which DFT may not use (6 atoms): 17 s on 4 vCPUs (Intel Xeon).", "VASP, rVV10 single point, 2 runs (6 atoms): 16 s (4×4×4 k-mesh, spin-polarised, light settings) and 21 s (6×6×6 k-mesh) on 16 vCPUs (Intel Xeon).", "The learned potential PET-OMat, finite-difference Hessian to precondition DFT's relaxation (6 atoms): 10 s on 4 vCPUs (Intel Xeon).", "VASP, rVV10 relaxation (6 atoms, 4×4×4 k-mesh, 4 steps): 51 s on 16 vCPUs (Intel Xeon).", "VASP, rVV10 single point with band energies (6 atoms, 5×5×5 k-mesh, bands at 65 k-points): 20 s on 16 vCPUs (AMD EPYC).", "Together these used 31 vCPU-minutes."]}}